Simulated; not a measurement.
{"formula": "HfC", "space_group": "Fm-3m", "property": "the elastic constants, and the bulk, shear and Young's moduli", "method": {"name": "small strains, starting from the crystal as relaxed in revPBE", "program": "our DFT code", "run_in": "revPBE", "as_run": ["Our DFT code strained the relaxed crystal, in revPBE."], "in_general": "The cell is strained slightly along each independent direction, its atoms are relaxed, and the elastic constants are read from the stresses, in the ground state's own method and magnetic order. The moduli are Hill's means for a dense polycrystal at 0 K. They say how a perfect crystal gives at first, and nothing of when it yields or breaks. Our DFT code, VASP or ABINIT gives the forces and stresses, and our own scripts fit the constants to them. Outside our DFT code they also relax the atoms, and they correct VASP's stress for its cutoff."}, "notes": ["Our DFT code strained the relaxed crystal, in revPBE."], "values": {"bulk_modulus_in_GPa": 227, "shear_modulus_in_GPa": 178, "Young's_modulus_in_GPa": 423}, "structure": {"cell": {"a": 4.671}, "sites": [["Hf", "4a", 0, 0, 0], ["C", "4b", 0.5, 0.5, 0.5]], "relaxed_in": "revPBE", "starting_structure": "a calculated one from the Materials Project"}, "notes_on_the_results": {"notes": ["Elastic constants in GPa (atoms relaxed under strains of about 2%): C₁₁ = 481, C₁₂ = 100, C₄₄ = 170.", "A polycrystal, by Hill's mean: bulk modulus 227 GPa, shear modulus 178 GPa, Young's modulus 423 GPa, Poisson's ratio 0.19."]}, "run_times": {"this_calculation": ["Our DFT code, revPBE relaxation in a fixed cell for the elastic constants, 2 runs (2 atoms, 25×25×25 k-mesh, 1 step): 4 s each on 16 vCPUs (AMD EPYC)."]}}